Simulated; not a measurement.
{"formula": "Zn2In2S5", "space_group": "R3m", "property": "Pockels effect", "method": {"name": "r²SCAN perturbation theory for χ⁽²⁾, the Raman tensors and the Born charges, and r²SCAN+rVV10 finite displacements for the vibrations at Γ, in a clamped cell at 0 K and at low optical frequency", "program": "The DFT code, with our own scripts for combining those by Veithen, Gonze and Ghosez's formula", "known_error": "The error of these figures isn't known, since our tests against measurement counted no such run."}, "caution": "Some of these results are doubtful; see the notes after them.", "values": {"largest_r_pm_per_V": null, "largest_n3r_pm_per_V": null, "largest_n3r_over_the_permittivity_along_the_field_pm_per_V": null}, "structure": {"cell": {"a": 3.864, "c": 45.492}, "sites": [["Zn", "3a", 0, 0, 0], ["Zn", "3a", 0, 0, 0.1691], ["In", "3a", 0, 0, 0.407], ["In", "3a", 0, 0, 0.585], ["S", "3a", 0, 0, 0.0961], ["S", "3a", 0, 0, 0.2233], ["S", "3a", 0, 0, 0.3522], ["S", "3a", 0, 0, 0.4886], ["S", "3a", 0, 0, 0.951]], "relaxed_in": "r²SCAN+rVV10", "starting_structure": "a calculated one from the Materials Project"}, "ground_state": {"method": "r²SCAN+rVV10", "program": "dft", "energy_above_hull_meV_per_atom": 86, "magnetic_order": "none"}, "notes_on_the_results": {"notes": ["This run failed a check, so its figures are only in these notes, as calculated, and aren't given as values. In r²SCAN+rVV10 the least direct gap is only 0.37 eV, under our limit of 0.7 eV, below which a response of third order depends strongly on the gap, and may not be converged.", "The electrons' response keeps r²SCAN's own gap, which is about 0.4 eV on its k-mesh, though a mesh can miss the band edges. The cell is clamped, as above its acoustic resonances, so the part that a piezoelectric strain adds is left out.", "r in pm/V, with its electrons' and its ions' parts in brackets, and x along a and z along c: r₁₃ = −16.8 (−10.2, −6.57), r₅₁ = −11.3 (−9.08, −2.24), r₂₂ = −11.1 (−10.9, −0.19), r₃₃ = −5.26 (−1.13, −4.13), and symmetry gives the rest.", "The largest coefficient for any polarisation of the light and direction of the field is 23.1 pm/V, for light polarised at θ = 66° from z and φ = −30° from x, and a field at θ = 50° from z and φ = −30° from x. The clamped permittivity along that field is 12.4.", "Of that coefficient, taken as positive, the electrons give +17.7 pm/V and the ions +5.37. The ions' largest parts come from the vibrations at 308 cm⁻¹ (+2.06 pm/V, with its kinetic energy 85% on S and 12% on In), 194 cm⁻¹ (+1.94 pm/V, with 62% on S and 37% on Zn) and 51 cm⁻¹ (+1.16 pm/V, with 45% on Zn, 31% on In and 24% on S).", "The electrons' refractive index n at low frequency is 2.632 for light polarised across c and 2.790 along it. A field E changes the refractive index n by −n³rE/2.", "The product n³r reaches 434 pm/V, for about the same light and field as r.", "The ratio of n³r to the clamped permittivity along the field reaches 35.2 pm/V, for about the same light and field as r.", "The remaining notes are on the crystal's structure and ground state.", "In r²SCAN+rVV10, a gap as narrow as this crystal's is often half the real one, or less."]}, "run_times": {"this_property": ["r²SCAN DFPT Raman tensors and χ⁽²⁾ with their ground state (9 atoms, 64 k-points, 432-point k-mesh for the density and further k-points of its own for the field's response): 8.5 min on 16 vCPUs (AMD EPYC).", "r²SCAN+rVV10 finite-difference Γ-point phonons with their ground state (9 atoms, 200 k-points): 81 s on 16 vCPUs (AMD EPYC).", "r²SCAN DFPT permittivity and Born charges with their ground state (9 atoms, 200 k-points, further k-points of its own for the field's response): 50 s on 16 vCPUs (Intel Xeon).", "Together these used 2.9 vCPU-hours."]}}